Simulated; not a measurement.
{"series": "CH2CH* + O* → C2H2* + OH*, on the clean faces of conductors", "what_changes": "the face", "about": "These values are gathered from the members' own records, and the series may have further members that aren't given here. A pair of members is compared in the methods that have both. The methods disagree on it if two put it in opposite orders, each by more than any stated margin, and it's otherwise too close to tell if one is within that margin. Signs are counted likewise. A percentage is null where the mean size is within the margin. Agreement between methods doesn't show that they're right.", "quantities": [{"quantity": "the reaction's energy, in eV", "methods_and_checks": ["Plane-wave PAW DFT. rev-vdW-DF2 made the structures and vibrations, from starts that learned potentials proposed, and r²SCAN+rVV10, optB88-vdW and RPBE are single points on those structures. optB88-vdW is close kin to rev-vdW-DF2, so their agreement shows little, and RPBE has no dispersion, so it binds large fragments too weakly. A star marks what is adsorbed. Each fragment is alone in its cell on a clean face, where a film that grows is crowded and rough. Energies are electronic, with no zero-point energy unless they say so. Against 9 binding energies of H, O and small molecules on Ru, Rh and Ir, derived from measurements, the mean absolute error was 0.33 eV (29% of the mean size) in rev-vdW-DF2, 0.49 (43%) in r²SCAN+rVV10, 0.33 (29%) in optB88-vdW and 0.29 (25%) in RPBE. In rev-vdW-DF2, all of them were too strong. RPBE's error is mostly that of NH₃ and two alkanes, which it binds too weakly or not at all. In rev-vdW-DF2, 7 differences between them of over 0.2 eV (0.61 on average) were 25% off, and 100% had the right sign. So rev-vdW-DF2 missed our pass mark (0.2 eV and 25%, with differences under 50% off and 85% right in sign). Trends between faces are barely tested. No measured case had a halogen, a precursor or a large ligand, or was on Mo or a compound."], "members": [{"member": "Co(0001)", "rev-vdW-DF2": -0.46, "r²SCAN+rVV10": -0.81, "optB88-vdW": -0.39, "RPBE": -0.39}, {"member": "Cu(111)", "rev-vdW-DF2": -0.54, "r²SCAN+rVV10": -0.66, "optB88-vdW": -0.45, "RPBE": -0.43}, {"member": "Ir(100)", "rev-vdW-DF2": -0.79, "r²SCAN+rVV10": -0.84, "optB88-vdW": -0.8, "RPBE": -0.81}, {"member": "Ir(111)", "rev-vdW-DF2": -0.09, "r²SCAN+rVV10": -0.19, "optB88-vdW": -0.04, "RPBE": -0.09}, {"member": "Ir(211)", "rev-vdW-DF2": -0.14, "r²SCAN+rVV10": -0.27, "optB88-vdW": -0.01, "RPBE": 0.2}, {"member": "Mo(110)", "rev-vdW-DF2": -0.01, "r²SCAN+rVV10": -0.07, "optB88-vdW": 0.01, "RPBE": 0.0}, {"member": "Mo(111)", "rev-vdW-DF2": -0.2, "r²SCAN+rVV10": -0.28, "optB88-vdW": -0.05, "RPBE": -0.14}, {"member": "Mo(321)", "rev-vdW-DF2": -0.14, "r²SCAN+rVV10": -0.17, "optB88-vdW": -0.19, "RPBE": -0.46}, {"member": "Ni(111)", "rev-vdW-DF2": -0.46, "r²SCAN+rVV10": -0.62, "optB88-vdW": -0.4, "RPBE": -0.35}, {"member": "Pt(111)", "rev-vdW-DF2": 0.0, "r²SCAN+rVV10": -0.01, "optB88-vdW": 0.05, "RPBE": 0.0}, {"member": "Rh(100)", "rev-vdW-DF2": -0.63, "r²SCAN+rVV10": -0.64, "optB88-vdW": -0.66, "RPBE": -0.73}, {"member": "Rh(111)", "rev-vdW-DF2": -0.13, "r²SCAN+rVV10": -0.17, "optB88-vdW": -0.11, "RPBE": -0.05}, {"member": "Rh(211)", "rev-vdW-DF2": -0.6, "r²SCAN+rVV10": -0.78, "optB88-vdW": -0.49, "RPBE": -0.25}, {"member": "Ru(0001)", "rev-vdW-DF2": 0.18, "r²SCAN+rVV10": 0.22, "optB88-vdW": 0.25, "RPBE": 0.23}, {"member": "Ru(10-11)", "rev-vdW-DF2": -0.09, "r²SCAN+rVV10": -0.17, "optB88-vdW": -0.01, "RPBE": 0.06}, {"member": "Ru(10-15)", "rev-vdW-DF2": -0.22, "r²SCAN+rVV10": -0.24, "optB88-vdW": -0.23, "RPBE": -0.27}, {"member": "W(110)", "rev-vdW-DF2": -0.02, "r²SCAN+rVV10": -0.12, "optB88-vdW": 0.01, "RPBE": -0.03}], "agreement": {"margin": 0.05, "all methods but RPBE": {"on_each_member's_sign": {"agree": 10, "disagree": 0, "too_close_to_tell": 7}, "on_each_pair's_order": {"agree": 96, "disagree": 7, "too_close_to_tell": 33}}, "all methods": {"on_each_member's_sign": {"agree": 9, "disagree": 2, "too_close_to_tell": 6}, "on_each_pair's_order": {"agree": 85, "disagree": 22, "too_close_to_tell": 29}}, "r²SCAN+rVV10 against rev-vdW-DF2": {"on_each_member's_sign": {"agree": 14, "disagree": 0, "too_close_to_tell": 3}, "on_each_pair's_order": {"agree": 107, "disagree": 2, "too_close_to_tell": 27}, "mean_difference": -0.0871, "mean_absolute_difference_as_percent_of_the_mean_size": 33.2, "mean_absolute_difference_in_changes_between_members_as_percent_of_their_mean_size": 30.4}, "optB88-vdW against rev-vdW-DF2": {"on_each_member's_sign": {"agree": 10, "disagree": 0, "too_close_to_tell": 7}, "on_each_pair's_order": {"agree": 106, "disagree": 2, "too_close_to_tell": 28}, "mean_difference": 0.0488, "mean_absolute_difference_as_percent_of_the_mean_size": 21.9, "mean_absolute_difference_in_changes_between_members_as_percent_of_their_mean_size": 20.9}, "RPBE against rev-vdW-DF2": {"on_each_member's_sign": {"agree": 11, "disagree": 2, "too_close_to_tell": 4}, "on_each_pair's_order": {"agree": 98, "disagree": 14, "too_close_to_tell": 24}, "mean_difference": 0.0488, "mean_absolute_difference_as_percent_of_the_mean_size": 38.9, "mean_absolute_difference_in_changes_between_members_as_percent_of_their_mean_size": 53.0}}}, {"quantity": "the barrier, as the rise from the reactants to the highest of them, the top and the products, in eV", "methods_and_checks": ["Plane-wave PAW DFT. rev-vdW-DF2 made the structures and vibrations, from starts that learned potentials proposed, and r²SCAN+rVV10, optB88-vdW and RPBE are single points on those structures. optB88-vdW is close kin to rev-vdW-DF2, so their agreement shows little, and RPBE has no dispersion, so it binds large fragments too weakly. A star marks what is adsorbed. Each fragment is alone in its cell on a clean face, where a film that grows is crowded and rough. Energies are electronic, with no zero-point energy unless they say so. Against 15 barriers of small molecules on Ru, Rh, Ir and NiAl, derived from measurements (three are those of functionals that match molecular beams, one of them RPBE), the mean absolute error was 0.41 eV (46% of the mean size) in rev-vdW-DF2, 0.50 (55%) in r²SCAN+rVV10, 0.35 (39%) in optB88-vdW and 0.16 (18%) in RPBE. On average rev-vdW-DF2 put the 7 from the gas 0.56 eV (77%) too low, the 5 splittings on the surface 0.29 eV (31%) too low and the 3 recombinations 0.28 eV (22%) too high. In rev-vdW-DF2, 29 differences between them of over 0.2 eV (0.87 on average) were 58% off, and 86% had the right sign. So rev-vdW-DF2 missed our pass mark (0.2 eV and 25%, with differences under 50% off and 85% right in sign). RPBE met it. Trends between faces are barely tested. No measured case had a halogen, a precursor or a large ligand, or was on Mo or a silicide."], "members": [{"member": "Co(0001)", "rev-vdW-DF2": 0.89, "r²SCAN+rVV10": 0.8, "optB88-vdW": 0.97, "RPBE": 0.96}, {"member": "Cu(111)", "rev-vdW-DF2": 0.85, "r²SCAN+rVV10": 0.92, "optB88-vdW": 0.92, "RPBE": 0.91}, {"member": "Ir(100)", "rev-vdW-DF2": 0.96, "r²SCAN+rVV10": 1.06, "optB88-vdW": 0.89, "RPBE": 0.93}, {"member": "Ir(111)", "rev-vdW-DF2": 1.28, "r²SCAN+rVV10": 1.35, "optB88-vdW": 1.29, "RPBE": 1.3}, {"member": "Ir(211)", "rev-vdW-DF2": 1.89, "r²SCAN+rVV10": 2.02, "optB88-vdW": 1.98, "RPBE": 2.32}, {"member": "Mo(110)", "rev-vdW-DF2": 1.31, "r²SCAN+rVV10": 1.39, "optB88-vdW": 1.39, "RPBE": 1.34}, {"member": "Mo(111)", "rev-vdW-DF2": 1.04, "r²SCAN+rVV10": 1.1, "optB88-vdW": 1.05, "RPBE": 0.92}, {"member": "Mo(321)", "rev-vdW-DF2": 1.24, "r²SCAN+rVV10": 1.39, "optB88-vdW": 1.26, "RPBE": 1.2}, {"member": "Ni(111)", "rev-vdW-DF2": 1.0, "r²SCAN+rVV10": 0.98, "optB88-vdW": 1.08, "RPBE": 1.1}, {"member": "Pt(111)", "rev-vdW-DF2": 1.21, "r²SCAN+rVV10": 1.36, "optB88-vdW": 1.25, "RPBE": 1.23}, {"member": "Rh(100)", "r²SCAN+rVV10": 1.24, "optB88-vdW": 1.2, "RPBE": 1.17}, {"member": "Rh(111)", "rev-vdW-DF2": 1.15, "r²SCAN+rVV10": 1.24, "optB88-vdW": 1.21, "RPBE": 1.24}, {"member": "Rh(211)", "rev-vdW-DF2": 1.13, "r²SCAN+rVV10": 1.14, "optB88-vdW": 1.23, "RPBE": 1.55}, {"member": "Ru(0001)", "rev-vdW-DF2": 1.34, "r²SCAN+rVV10": 1.45, "optB88-vdW": 1.39, "RPBE": 1.37}, {"member": "Ru(10-11)", "rev-vdW-DF2": 0.91, "r²SCAN+rVV10": 0.95, "optB88-vdW": 0.97, "RPBE": 1.04}, {"member": "Ru(10-15)", "rev-vdW-DF2": 1.35, "r²SCAN+rVV10": 1.41, "optB88-vdW": 1.34, "RPBE": 1.41}, {"member": "W(110)", "rev-vdW-DF2": 1.37, "r²SCAN+rVV10": 1.48, "optB88-vdW": 1.4, "RPBE": 1.4}]}]}